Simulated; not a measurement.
{"film": "Ru", "face": "Ru(10-11)", "precursor": "Ru(acac)2(CO)2", "co_reactants": ["NH3"], "abbreviations": {"Hacac": "acetylacetone (enol), C5H8O2", "acac": "acetylacetonate, C5H7O2"}, "about": "A calculated cycle of thermal atomic layer deposition (ALD), in growth on one face of the film itself, so it says nothing of nucleation on another material. Its values are calculated, and use a measurement only where they say so. The precursor and the process may never have been tried, and volatility wasn't calculated. * marks an adsorbed species, (g) a gas and (s) a solid. Formulas show which atoms are joined, and no multiple bonds.", "caveat": "In rev-vdW-DF2's tests of this slab with Cl, CO and an adatom, a finer k-mesh than the energies' moved an energy of adsorption by up to 0.02 eV (1.0%), a wider cell (where the site was the same) by 0.008 eV (0.4%), and more held layers by 0.09 eV (4.8%), where the percentages are of those energies' mean size.", "series": ["Thermal ALD on Ru(10-11) with NH3, in which the metal's precursor changes", "Thermal ALD on Ru(10-11) from Ru(acac)2(CO)2, in which the co-reactant changes", "Thermal ALD from Ru(acac)2(CO)2 and NH3, in which the film or its face changes"], "conditions": "Ru(acac)2(CO)2 at 10 Pa for 2 s, then NH3 at 100 Pa for 10 s, each followed by 5 s in vacuum.", "method": {"slab": "The slab was cut from the crystal at rev-vdW-DF2's lattice (a = 2.711, c = 4.276 Å), and is 6.5 Å thick, with its lowest 50% of atoms held. In rev-vdW-DF2 its surface energy is 10% above that of the lowest face that was tried, (0001).", "dft": "Plane-wave PAW DFT in our DFT code. Each adsorbed fragment and each step was calculated alone on a slab about 11 to 14 Å wide. Learned potentials proposed poses and paths, and rev-vdW-DF2 gave the structures and the adsorbates' harmonic vibrations. r²SCAN+rVV10, optB88-vdW and RPBE are single points on those. optB88-vdW is close kin to rev-vdW-DF2, so their agreement shows little. RPBE has no dispersion, and can leave a molecule unbound on those structures, which acts as a false barrier to its landing, so its kinetics means little for bulky precursors.", "network": "The steps were listed by rule: the loss of each ligand, the scissions of small fragments, chosen transfers of H and of ligands, and the ways to volatile products. A step outside that list may be faster. A metal complex or silane that any of our cycles doses is taken only in the pose in which it lands, even where a step makes it on the face. Some have a form that is lower by 0.2 to about 2 eV, so such a step can be far too slow. A larger ligand breaks down only by the one or two routes that a rough search with the learned potential PET-MAD found easiest, and takes H in one order. That choice matters: for one Ru precursor, adding other cycles' carbon fragments cut the growth 7 to 600 times, and the precursor's own deposition thousands of times.", "rates": "Harmonic transition-state theory, on the adsorbates' own modes less a saddle's lowest, with those under 50 cm⁻¹ raised to that, and ideal gases with their full entropy. There's no tunnelling, and equivalent paths count once. Diffusion and a molecule's landing in its adsorbed state are assumed to have no barrier. An atom joins or leaves a solid, with no barrier, as a bare adatom. On a flat face a lone one usually lies well above the solid, so the last ligand may leave more easily at a real step or island. A metal atom can also do so with one of the face's O, as at a kink, and in a further run with one halogen. Either can give etching, which may or may not be real. Where DFT's layers of a compound film's own elements, or of Al or Zn, gather into islands, atoms also pass straight between those and the solids, which can speed etching as well as growth, though a step's values are a lone adatom's. Other atoms first have to leave theirs.", "simulation": "Our own mean-field rate equations, with 15 sites a nm² and nothing fitted to measurements, ran from the clean face for up to 100 cycles. Residues can go on building up for thousands, so even a growth that isn't marked as still changing may later fall, or stop. By-products never return, one with a metal, Si or B but no C or H leaves no faster than its vapour pressure in that functional allows (where it isn't also a reactant, and the calculated solids and 100 Pa of O2 can make it up; RPBE's is often many powers of ten above the others', and can give false etching), and the face keeps its structure. In a cycle, residues stay on top and block the face, and a solid that their chemical potentials favour is only noted. The precursor was also run by itself, on the steps that all its cycles on this face share, and once more with its metal's carbides, nitrides, oxides and phosphides free to grow and one atomic layer of the film within reach. Any carbon of its own can also become graphite, with no barrier, in a third such run, and in no other. In those three its own O, and its N except on a nitride, are crowded as its other fragments are. No other solid has a surface of its own, so the model can miss the growth of an oxide that ends a real window. The cycles ended sooner only where they repeated exactly, or were very slow to integrate. Any others are marked as still changing if their deposit varied by over 5% plus 0.005 atoms a nm² in the last 30, unless they swing. A swing's mean can depend on the time steps. Bare foreign adatoms that are under 1e-20 a site name no solid, unless the face also holds islands of them, or bare carbon chains.", "crowding": "A fragment's binding weakens as in DFT's layers of it, or of one with the same two or more atoms other than H, and steeply beyond the densest, which a small cell can make too sharp for a large ligand. Any other, and NH3, is raised by the layer's spreading pressure times its van der Waals footprint, and if it's volatile by at most its binding. Any attraction in DFT's layers is left out, unless single atoms gather into islands. A gas with a calculated vapour pressure counts as volatile above 1e-4 Pa, a sharp switch that can itself start or stop the growth. Only this cycle's own layers lend their curves, so another cycle on this face may crowd the same fragment differently. A molecule that may lie on top of the layer takes almost no room, so one that evaporates slowly can pile up past a layer. A metal complex's saddle is raised as its reactants are, and any other by the mean of its two sides. There are no hydrogen bonds between unlike species, so NH3 and H2O are hindered too much. In 5678 of our rev-vdW-DF2 calculations of a fragment or a saddle in a layer of another, made after this rule was chosen, the mean rise was 0.52 eV, and 0.80 eV by this rule, whose mean error was 0.50 eV (77% of the rises' mean size). 40% of those layers were of O, CO, Cl or F, and 75% on pure metals. A full layer can jam, since a step's products need their whole size in it, which can give a false lack of growth. Growth can be very sensitive to those sizes: making one residue 7% smaller cut one cycle's a hundredfold, and giving fragments that differ only in H their own sizes, in place of one, moved some onsets by over 200 K, in several functionals alike. The model also assumes that H crowds only H, that bare metal atoms crowd only each other, that a co-reactant's own O, N, halogen, Si, B, Al or Zn species crowd only each other (but for O beside a halide or oxide precursor), and that all the rest crowd each other. In DFT's layers those groups do crowd each other. The assumption stands in for a real layer's defects and for reactions on top of it, so the groups' amounts can add up to more than a real face holds. One further run has a single group. Where a layer was calculated in two cells, and its lone fragment binds more strongly in the wider one than in the narrower, that gain is left out, as is any smaller repulsion."}, "checks_against_measurements": ["This model missed our pass mark against published processes (70% of each outcome right, and temperatures within 50 K, better than guessing their median and 75% in order). So did an earlier version, whose cases guided its changes. It ran at its own doses, on flat faces, and is fitted to no case, but wasn't built blind to any. Growth counted, self-limited or not, at any temperature that the paper tried, unless one foreign solid stayed favoured. The figures are rev-vdW-DF2's. Its new cases are too few for a pass. Of 6 processes that grew the metal, it grew it in 3, but all of those are just old cases with one more dose. In 6 that grew an oxide or a nitride, it grew no metal, but nothing else either. For 7 precursors, its temperatures of decomposition were a mean 219 K from the published ones (42% of the absolute temperature; +162 K with its sign), or 120 K (23%; +40 K) if their carbon can become graphite, against 85 K for guessing their median. Many of the published ones are only upper bounds, and one is disputed. On the old cases, which are no test of the changes, it grew the metal in 19 of the 24 that did (RPBE in 4, and rev-vdW-DF2 in 2 if every adsorbate crowds every other), and wrongly in 3 of the 11 that didn't. It was off by 78 K (16%; +58 K) in 18 lowest reported temperatures of growth, against 47 K for guessing, and by 267 K (50%; +255 K) in 8 of decomposition, or 126 K (24%; +37 K) with graphite, against 86 K. Temperatures outside 50 to 650 °C count as those ends, and without graphite 9 of the 15 precursors didn't decompose below 650 °C. Most of the processes that grew the metal burn the ligands of Ru, Rh or Ir, and none confirms the model's growth from a chloride, or of a silicide or an aluminide.", "The model also missed our pass mark on published processes for Co, Cu, Ni, Pt, W and four nitrides, with no silicide or aluminide among them. They were listed beforehand, but the model was then changed after runs on closely related cycles, and a few weren't calculated. In rev-vdW-DF2 it grew the metal in 13 of 15 that did (7 if every adsorbate crowds every other, and 4 in RPBE), though two of those were only a Cu precursor's own decomposition. The count stayed at 13 until more of nitrogen's steps were added, which made it 14, but that came after these results had been seen, so the gain is no test. It grew the metal in just 2 of 12 more that had been set aside as poorer tests. It grew a conducting nitride in 2 of 10 that did, and only from 450 °C. Of 28 that gave an oxide, another nitride or nothing, it wrongly grew the conductor in 11 (4 with that crowding), and nothing in 14. With O₂ or O₃ as the only co-reactant, all 12 processes of Co, Cu, Ni and W really gave oxides, but it gave the metal in 7. It was off by a mean 122 K (23% of the absolute temperature; +89 K with its sign) in 11 lowest reported temperatures of growth, most of all on the nitrides, against 79 K for guessing their median. In 11 temperatures of decomposition, many only bounds and none on Cu or Ni, it was off by 264 K (51%; +264 K), or 135 K (26%; +84 K) with graphite, against 66 K. Those figures count as 650 °C the 2 that didn't grow below that, and the 7 that didn't decompose (1 with graphite).", "Against the tabulated enthalpies of 26 whole reactions of 12 precursors (halides, carbonyls and RuO₄), for each molecule of precursor, the mean absolute error was 1.57 eV (47% of the mean size) in rev-vdW-DF2, 1.59 (47%) in r²SCAN+rVV10, 1.94 (57%) in optB88-vdW and 1.76 (52%) in RPBE. Every one was too far uphill in every method, so the methods' spread doesn't show this error. VASP repeated three of them in all but RPBE, and was a further 0.05 to 0.36 eV uphill (2% to 13% of the error). In rev-vdW-DF2, 93 differences between them of over 0.3 eV (5.1 on average) were 15% off, and 95% had the right sign. So rev-vdW-DF2 missed our pass mark (0.5 eV and 15%). For 3 that burn two precursors' ligands, the mean absolute error was 5.53 eV (8.9% of the mean size) in rev-vdW-DF2, 4.46 (7.1%) in r²SCAN+rVV10, 5.67 (9.1%) in optB88-vdW and 4.88 (7.8%) in RPBE. So rev-vdW-DF2 missed our pass mark (the same).", "Against 15 barriers of small molecules on Ru, Rh, Ir and NiAl, derived from measurements (three are those of functionals that match molecular beams, one of them RPBE), the mean absolute error was 0.41 eV (46% of the mean size) in rev-vdW-DF2, 0.50 (55%) in r²SCAN+rVV10, 0.35 (39%) in optB88-vdW and 0.16 (18%) in RPBE. On average rev-vdW-DF2 put the 7 from the gas 0.56 eV (77%) too low, the 5 splittings on the surface 0.29 eV (31%) too low and the 3 recombinations 0.28 eV (22%) too high. In rev-vdW-DF2, 29 differences between them of over 0.2 eV (0.87 on average) were 58% off, and 86% had the right sign. So rev-vdW-DF2 missed our pass mark (0.2 eV and 25%, with differences under 50% off and 85% right in sign). RPBE met it. Trends between faces are barely tested. No measured case had a halogen, a precursor or a large ligand, or was on Mo or a silicide.", "Against 9 binding energies of H, O and small molecules on Ru, Rh and Ir, derived from measurements, the mean absolute error was 0.33 eV (29% of the mean size) in rev-vdW-DF2, 0.49 (43%) in r²SCAN+rVV10, 0.33 (29%) in optB88-vdW and 0.29 (25%) in RPBE. In rev-vdW-DF2, all of them were too strong. RPBE's error is mostly that of NH₃ and two alkanes, which it binds too weakly or not at all. In rev-vdW-DF2, 7 differences between them of over 0.2 eV (0.61 on average) were 25% off, and 100% had the right sign. So rev-vdW-DF2 missed our pass mark (0.2 eV and 25%, with differences under 50% off and 85% right in sign). Trends between faces are barely tested. No measured case had a halogen, a precursor or a large ligand, or was on Mo or a compound."], "this_network": {"fragments": 81, "steps": {"with a saddle": 117, "with no saddle on their lowest proposed path": 3, "with an estimated top": 4}, "layers": 17}, "how_steps_are_given": "Each functional's list is the reaction energy and the barrier (electronic, in eV), and log10 of the rate constant per second at 200, 300 and 400 °C. All are for the bare face, and count from reactants that lie apart, so crowding changes them. A rate is the constant times each reactant's coverage, and a landing's is for one site at its dose's pressure. The bonds and the prefactor are rev-vdW-DF2's, and the prefactor goes with the electronic barrier at 300 °C. The lists of fastest steps rank only scissions, chosen transfers and desorption, and not additions or most other reverse steps, which may be faster.", "cycle": {"simulation": "rev-vdW-DF2's at 375 °C", "outcome": "self-limited growth", "its last cycle's balance for each Ru atom, to two figures, without traces but with side reactions, which an endless supply of gas can make huge": "Ru(acac)2(CO)2(g) + 100 NH3(g) → Ru(s) + 6 HCN(g) + 6 CO(g) + 160 H2(g) + 49 N2(g)", "route": "One closed route along that cycle's net flows, for one unit of Ru. Others run beside it, so its net reaction needn't be the balance.", "net": {"reaction": "Ru(acac)2(CO)2(g) + 6 NH3(g) → Ru(s) + 6 HCN(g) + 6 CO(g) + 13 H2(g)", "electronic energy, and free energy at 200, 300 and 400 °C with each gas at 1 bar, in eV": {"rev-vdW-DF2": [21.36, 6.08, 3.6, 1.09], "r²SCAN+rVV10": [23.74, 8.45, 5.97, 3.47], "optB88-vdW": [20.59, 5.31, 2.82, 0.32], "RPBE": [19.05, 3.77, 1.29, -1.22]}, "agreement": "The functionals agree on the sign at 300 °C, where they differ by up to 4.68 eV, or 137% of its mean size.", "by_other_methods": {"about": "Enthalpy at 298 K, partly from measurement. The gases and the solid's free atoms are in each method, in Gaussians, with rev-vdW-DF2's vibrations. The atoms condense by their elements' measured enthalpies of sublimation (CRC Handbook, 2000), and a compound forms from its elements in rev-vdW-DF2. It has no spin–orbit coupling, whose lowering of a heavy atom would put deposition further downhill. No rate or simulation uses it. Against the tabulated enthalpies of 12 reductions of gaseous halides and oxides by H₂, the mean absolute error was 0.46 eV (20% of the mean size) in ωB97M-V, 0.55 (23%) in ωB97M(2) and 0.35 (15%) in CCSD(T). So ωB97M-V missed our pass mark (0.5 eV and 15%). On the 26 reactions by which the slabs' methods were checked, the mean absolute error was 0.72 eV (21% of the mean size) in ωB97M-V, 0.85 (25%) in ωB97M(2) and 0.32 (9.4%) in CCSD(T). On the 3 that burn ligands, the mean absolute error was 1.68 eV (2.7% of the mean size) in ωB97M-V, 1.68 (2.7%) in ωB97M(2) and 0.32 (2.1%) in CCSD(T) (on the 1 that gave a value). No scored case had Rh or Ir.", "enthalpy_at_25_°C_eV": {"CCSD(T)": 15.33, "ωB97M-V": 16.28, "ωB97M(2)": 16.26}}}, "doses": [{"dose": "Ru(acac)2(CO)2", "sum": "Ru(acac)2(CO)2(g) → Ru(s) + 2 CHCC* + 6 CO(g) + 6 H2(g)", "steps": [{"step": "Ru(acac)2(CO)2(g) → Ru(acac)2(CO)2*", "rev-vdW-DF2": [-4.57, 0.0, 3.6, 3.6, 3.6], "r²SCAN+rVV10": [-5.49, 0.0, 3.6, 3.6, 3.6], "optB88-vdW": [-4.29, 0.0, 3.6, 3.6, 3.6], "RPBE": [-0.22, 0.0, -1.7, -2.4, -2.8]}, {"step": "Ru(acac)2(CO)2* → Ru(CH3C(O)CHC(CH2)O)(acac)(CO)2* + H*", "rev-vdW-DF2": [-0.89, 0.1, 12.3, 12.3, 12.4], "r²SCAN+rVV10": [-0.92, 0.11, 12.1, 12.2, 12.3], "optB88-vdW": [-0.88, 0.13, 11.9, 12.0, 12.1], "RPBE": [-1.42, 0.16, 11.6, 11.8, 11.9], "bonds_at_the_saddle": "C–H 1.45 Å", "log10_prefactor": 13.2}, {"step": "Ru(CH3C(O)CHC(CH2)O)(acac)(CO)2* → Ru(acac)(CO)2* + CH3C(O)CHC(CH2)O*", "rev-vdW-DF2": [-0.96, 0.51, 6.6, 7.5, 8.1], "r²SCAN+rVV10": [-0.94, 0.49, 6.8, 7.6, 8.2], "optB88-vdW": [-0.89, 0.54, 6.2, 7.1, 7.8], "RPBE": [-0.71, 1.13, 0.0, 2.0, 3.4], "bonds_at_the_saddle": "Ru–O 2.64 Å", "log10_prefactor": 11.9}, {"step": "Ru(acac)(CO)2* → Ru(acac)(CO)* + CO*", "note": "Its top isn't a converged saddle, but is held where a learned potential's was.", "rev-vdW-DF2": [-0.48, 0.05, 12.3, 12.4, 12.5], "r²SCAN+rVV10": [-0.54, 0.05, 12.3, 12.4, 12.4], "optB88-vdW": [-0.27, 0.06, 12.1, 12.3, 12.3], "RPBE": [-0.16, 0.03, 12.5, 12.6, 12.6], "log10_prefactor": 12.8}, {"step": "Ru(acac)(CO)* → Ru(acac)* + CO*", "rev-vdW-DF2": [0.08, 0.5, 7.9, 8.8, 9.5], "r²SCAN+rVV10": [0.18, 0.57, 7.1, 8.2, 8.9], "optB88-vdW": [0.0, 0.46, 8.3, 9.1, 9.7], "RPBE": [-0.01, 0.43, 8.6, 9.4, 10.0], "bonds_at_the_saddle": "Ru–O 2.93 Å", "log10_prefactor": 13.2}, {"step": "Ru(acac)* → Ru(CH3C(O)CHC(CH2)O)* + H*", "rev-vdW-DF2": [-0.56, 0.2, 11.9, 12.1, 12.2], "r²SCAN+rVV10": [-0.67, 0.14, 12.6, 12.7, 12.7], "optB88-vdW": [-0.4, 0.34, 10.5, 10.9, 11.2], "RPBE": [-0.41, 0.31, 10.8, 11.1, 11.4], "bonds_at_the_saddle": "C–H 1.49 Å", "log10_prefactor": 13.9}, {"step": "Ru(CH3C(O)CHC(CH2)O)* → Ru* + CH3C(O)CHC(CH2)O*", "rev-vdW-DF2": [-0.29, 0.74, 5.7, 7.0, 7.9], "r²SCAN+rVV10": [-0.27, 0.74, 5.7, 7.0, 7.9], "optB88-vdW": [-0.32, 0.74, 5.8, 7.1, 8.0], "RPBE": [-0.18, 0.8, 5.1, 6.5, 7.5], "bonds_at_the_saddle": "Ru–O 2.81 Å", "log10_prefactor": 13.5}, {"step": "CH3C(O)CHC(CH2)O* → CH2C(O)CHC(CH2)O* + H*", "times": "2", "rev-vdW-DF2": [-0.51, 0.26, 11.1, 11.4, 11.6], "r²SCAN+rVV10": [-0.65, 0.2, 11.8, 12.0, 12.1], "optB88-vdW": [-0.42, 0.36, 10.1, 10.6, 10.9], "RPBE": [-0.29, 0.44, 9.2, 9.8, 10.3], "bonds_at_the_saddle": "C–H 1.43 Å", "log10_prefactor": 13.7}, {"step": "CH2C(O)CHC(CH2)O* → CH2C(O)CHC(CH)O* + H*", "times": "2", "rev-vdW-DF2": [0.13, 0.85, 5.8, 7.1, 8.1], "r²SCAN+rVV10": [0.07, 0.87, 5.7, 7.0, 8.0], "optB88-vdW": [0.28, 0.98, 4.5, 6.0, 7.1], "RPBE": [0.34, 1.03, 3.9, 5.5, 6.7], "bonds_at_the_saddle": "C–H 1.60 Å", "log10_prefactor": 14.6}, {"step": "CH2C(O)CHC(CH)O* → CH2C(O)CHC(C)O* + H*", "times": "2", "rev-vdW-DF2": [-0.41, 0.46, 9.4, 10.2, 10.7], "r²SCAN+rVV10": [-0.53, 0.46, 9.4, 10.1, 10.6], "optB88-vdW": [-0.31, 0.49, 9.1, 9.9, 10.4], "RPBE": [-0.37, 0.21, 12.1, 12.3, 12.5], "bonds_at_the_saddle": "C–H 1.53 Å", "log10_prefactor": 14.2}, {"step": "CH2C(O)CHC(C)O* → CH2C(CH)O* + CCO*", "times": "2", "rev-vdW-DF2": [0.07, 1.1, 3.1, 5.1, 6.5], "r²SCAN+rVV10": [0.18, 1.29, 1.1, 3.4, 5.1], "optB88-vdW": [-0.02, 1.06, 3.5, 5.4, 6.8], "RPBE": [-0.39, 0.83, 6.0, 7.5, 8.6], "bonds_at_the_saddle": "C–C 2.11 Å", "log10_prefactor": 14.8}, {"step": "CH2C(CH)O* → CH2C(C)O* + H*", "times": "2", "rev-vdW-DF2": [-0.49, 0.4, 10.2, 10.8, 11.2], "r²SCAN+rVV10": [-0.64, 0.34, 10.8, 11.3, 11.6], "optB88-vdW": [-0.34, 0.51, 9.0, 9.8, 10.3], "RPBE": [-0.38, 0.38, 10.4, 11.0, 11.4], "bonds_at_the_saddle": "C–H 1.48 Å", "log10_prefactor": 14.3}, {"step": "CH2C(C)O* → CCO* + CH2*", "times": "2", "rev-vdW-DF2": [-0.26, 0.67, 7.8, 9.0, 9.8], "r²SCAN+rVV10": [-0.2, 0.8, 6.5, 7.8, 8.8], "optB88-vdW": [-0.26, 0.69, 7.6, 8.8, 9.6], "RPBE": [-0.56, 0.44, 10.3, 11.0, 11.5], "bonds_at_the_saddle": "C–C 1.96 Å", "log10_prefactor": 14.9}, {"step": "CCO* → CO* + C*", "times": "4", "rev-vdW-DF2": [-0.98, 0.49, 8.1, 8.9, 9.5], "r²SCAN+rVV10": [-1.14, 0.44, 8.6, 9.3, 9.8], "optB88-vdW": [-0.84, 0.61, 6.8, 7.8, 8.6], "RPBE": [-0.78, 0.59, 7.0, 8.0, 8.7], "bonds_at_the_saddle": "C–C 1.67 Å", "log10_prefactor": 13.2}, {"step": "CO* → CO(g)", "times": "6", "rev-vdW-DF2": [2.19, 2.19, -6.9, -2.9, -0.2], "r²SCAN+rVV10": [2.37, 2.37, -8.8, -4.5, -1.5], "optB88-vdW": [2.07, 2.07, -5.6, -1.8, 0.7], "RPBE": [1.63, 1.63, -0.9, 2.0, 4.0], "log10_prefactor": 16.3}, {"step": "CH2* → CH* + H*", "times": "2", "rev-vdW-DF2": [-0.92, 0.11, 12.5, 12.6, 12.7], "r²SCAN+rVV10": [-1.02, 0.1, 12.6, 12.7, 12.8], "optB88-vdW": [-0.86, 0.16, 12.0, 12.2, 12.3], "RPBE": [-0.84, 0.17, 11.9, 12.1, 12.2], "bonds_at_the_saddle": "C–H 1.45 Å", "log10_prefactor": 13.6}, {"step": "CH* + C* → CHC*", "times": "2", "rev-vdW-DF2": [1.05, 1.58, -3.8, -0.8, 1.3], "r²SCAN+rVV10": [1.2, 1.72, -5.2, -2.0, 0.2], "optB88-vdW": [0.97, 1.55, -3.5, -0.6, 1.4], "RPBE": [0.96, 1.52, -3.1, -0.3, 1.7], "bonds_at_the_saddle": "C–C 1.92 Å", "log10_prefactor": 13.1}, {"step": "CHC* + C* → CHCC*", "times": "2", "rev-vdW-DF2": [0.85, 1.76, -5.8, -2.5, -0.2], "r²SCAN+rVV10": [0.99, 1.86, -6.8, -3.3, -0.9], "optB88-vdW": [0.73, 1.76, -5.8, -2.5, -0.2], "RPBE": [0.79, 1.75, -5.6, -2.3, -0.1], "bonds_at_the_saddle": "C–C 1.82 Å", "log10_prefactor": 13.0}, {"step": "2 H* → H2*, with no saddle by assumption", "times": "6", "note": "Many starts of H2* fell apart as they relaxed on the learned potential PET-MAD, so the simulation lets it split and rejoin with no saddle, beside any path that has one. DFT didn't test that.", "reaction_energy_eV": {"rev-vdW-DF2": 0.81, "r²SCAN+rVV10": 0.92, "optB88-vdW": 0.74, "RPBE": 0.74}}, {"step": "H2* → H2(g)", "times": "6", "rev-vdW-DF2": [0.53, 0.53, 9.0, 9.9, 10.5], "r²SCAN+rVV10": [0.68, 0.68, 7.4, 8.6, 9.4], "optB88-vdW": [0.47, 0.47, 9.6, 10.4, 10.9], "RPBE": [0.32, 0.32, 11.3, 11.8, 12.1], "log10_prefactor": 14.6}, {"step": "Ru* → Ru(s)", "reaction_energy_eV": {"rev-vdW-DF2": -0.82, "r²SCAN+rVV10": -0.86, "optB88-vdW": -0.75, "RPBE": -0.7}}]}, {"dose": "NH3", "sum": "2 CHCC* + 6 NH3(g) → 6 HCN(g) + 7 H2(g)", "steps": [{"step": "CHCC* → CHC* + C*", "times": "2", "rev-vdW-DF2": [-0.85, 0.91, 3.7, 5.3, 6.5], "r²SCAN+rVV10": [-0.99, 0.87, 4.2, 5.7, 6.8], "optB88-vdW": [-0.73, 1.04, 2.4, 4.3, 5.6], "RPBE": [-0.79, 0.96, 3.2, 4.9, 6.1], "bonds_at_the_saddle": "C–C 1.82 Å", "log10_prefactor": 13.4}, {"step": "NH3(g) → NH3*", "times": "6", "rev-vdW-DF2": [-1.22, 0.0, 5.3, 5.2, 5.2], "r²SCAN+rVV10": [-1.32, 0.0, 5.3, 5.2, 5.2], "optB88-vdW": [-1.22, 0.0, 5.3, 5.2, 5.2], "RPBE": [-0.73, 0.0, 5.3, 5.2, 5.2]}, {"step": "CHC* → CH* + C*", "times": "2", "rev-vdW-DF2": [-1.05, 0.52, 7.7, 8.6, 9.2], "r²SCAN+rVV10": [-1.2, 0.52, 7.7, 8.6, 9.2], "optB88-vdW": [-0.97, 0.58, 7.0, 8.1, 8.8], "RPBE": [-0.96, 0.55, 7.3, 8.3, 9.0], "bonds_at_the_saddle": "C–C 1.92 Å", "log10_prefactor": 13.2}, {"step": "NH3* → NH2* + H*", "times": "6", "rev-vdW-DF2": [-0.46, 0.87, 4.3, 5.6, 6.5], "r²SCAN+rVV10": [-0.56, 0.86, 4.4, 5.7, 6.6], "optB88-vdW": [-0.41, 0.93, 3.6, 5.0, 6.1], "RPBE": [-0.27, 1.05, 2.3, 4.0, 5.2], "bonds_at_the_saddle": "N–H 1.40 Å", "log10_prefactor": 13.3}, {"step": "NH2* → NH* + H*", "times": "6", "rev-vdW-DF2": [-0.64, 0.71, 7.3, 8.4, 9.1], "r²SCAN+rVV10": [-0.74, 0.71, 7.3, 8.3, 9.1], "optB88-vdW": [-0.54, 0.81, 6.3, 7.5, 8.4], "RPBE": [-0.46, 0.83, 6.0, 7.3, 8.2], "bonds_at_the_saddle": "N–H 1.40 Å", "log10_prefactor": 14.6}, {"step": "CH* → C* + H*", "times": "2", "rev-vdW-DF2": [-0.12, 0.9, 5.1, 6.6, 7.6], "r²SCAN+rVV10": [-0.23, 0.88, 5.3, 6.8, 7.8], "optB88-vdW": [-0.03, 1.01, 4.0, 5.7, 6.8], "RPBE": [-0.03, 0.97, 4.4, 6.0, 7.1], "bonds_at_the_saddle": "C–H 1.47 Å", "log10_prefactor": 14.5}, {"step": "NH* → H* + N*", "times": "6", "rev-vdW-DF2": [-0.03, 1.23, 1.7, 3.8, 5.2], "r²SCAN+rVV10": [-0.09, 1.28, 1.2, 3.3, 4.8], "optB88-vdW": [0.03, 1.25, 1.4, 3.5, 5.0], "RPBE": [-0.01, 1.16, 2.4, 4.4, 5.7], "bonds_at_the_saddle": "N–H 1.52 Å", "log10_prefactor": 14.5}, {"step": "C* + N* → CN*", "times": "6", "rev-vdW-DF2": [0.94, 2.12, -9.3, -5.4, -2.7], "r²SCAN+rVV10": [1.04, 2.25, -10.7, -6.6, -3.6], "optB88-vdW": [0.81, 2.11, -9.2, -5.3, -2.6], "RPBE": [0.79, 2.06, -8.7, -4.9, -2.2], "bonds_at_the_saddle": "C–N 1.76 Å", "log10_prefactor": 13.2}, {"step": "CN* + H* → HCN*", "times": "6", "rev-vdW-DF2": [0.34, 0.84, 4.1, 5.6, 6.8], "r²SCAN+rVV10": [0.49, 0.92, 3.2, 5.0, 6.2], "optB88-vdW": [0.28, 0.84, 4.1, 5.7, 6.8], "RPBE": [0.34, 0.85, 4.0, 5.6, 6.7], "bonds_at_the_saddle": "C–H 1.44 Å", "log10_prefactor": 13.0}, {"step": "HCN* → HCN(g)", "times": "6", "rev-vdW-DF2": [2.44, 2.44, -8.7, -4.2, -1.1], "r²SCAN+rVV10": [2.66, 2.66, -11.1, -6.2, -2.8], "optB88-vdW": [2.3, 2.3, -7.2, -3.0, 0.0], "RPBE": [1.6, 1.6, 0.3, 3.2, 5.2], "log10_prefactor": 17.2}, {"step": "2 H* → H2*, with no saddle by assumption", "times": "7", "values": "as above"}, {"step": "H2* → H2(g)", "times": "7", "values": "as above"}]}]}, "competing_reactions": {"fastest_steps_of_each_reactant_and_ligand": {"Ru(acac)2(CO)2*": [{"step": "Ru(acac)2(CO)2* → Ru(CH3C(O)CHC(CH2)O)(acac)(CO)2* + H*", "values": "as above"}, {"step": "Ru(acac)2(CO)2* → Ru(acac)2(CO)* + CO*", "rev-vdW-DF2": [-0.97, 0.15, 11.3, 11.7, 12.0], "r²SCAN+rVV10": [-0.94, 0.17, 11.0, 11.5, 11.8], "optB88-vdW": [-0.93, 0.08, 12.1, 12.3, 12.5], "RPBE": [-1.01, 0.06, 12.2, 12.4, 12.6], "bonds_at_the_saddle": "Ru–C 2.79 Å", "log10_prefactor": 13.0}, {"step": "Ru(acac)2(CO)2* → Ru(acac)(CO)2* + acac*", "rev-vdW-DF2": [-1.28, 0.17, 10.9, 11.3, 11.5], "r²SCAN+rVV10": [-1.23, 0.25, 10.1, 10.6, 10.9], "optB88-vdW": [-1.22, 0.15, 11.2, 11.5, 11.7], "RPBE": [-1.61, 0.06, 12.1, 12.2, 12.3], "bonds_at_the_saddle": "Ru–O 2.54 Å", "log10_prefactor": 12.8}, {"step": "Ru(acac)2(CO)2* → Ru(acac)2(CO)2(g)", "rev-vdW-DF2": [4.57, 4.57, -27.9, -19.1, -13.0], "r²SCAN+rVV10": [5.49, 5.49, -37.8, -27.3, -19.9], "optB88-vdW": [4.29, 4.29, -25.0, -16.7, -11.0], "RPBE": [0.22, 0.22, 13.0, 13.1, 13.1], "log10_prefactor": 21.0}], "NH3*": [{"step": "NH3* → NH2* + H*", "values": "as above"}, {"step": "NH3* → NH3(g)", "rev-vdW-DF2": [1.22, 1.22, 3.1, 5.1, 6.5], "r²SCAN+rVV10": [1.32, 1.32, 2.0, 4.2, 5.7], "optB88-vdW": [1.22, 1.22, 3.1, 5.1, 6.5], "RPBE": [0.73, 0.73, 8.3, 9.4, 10.2], "log10_prefactor": 15.8}, {"step": "NH3* + O* → NH2* + OH*", "rev-vdW-DF2": [0.13, 0.96, 2.7, 4.3, 5.4], "r²SCAN+rVV10": [0.05, 0.97, 2.6, 4.2, 5.3], "optB88-vdW": [0.14, 0.94, 3.0, 4.5, 5.6], "RPBE": [0.33, 1.02, 2.2, 3.8, 5.0], "bonds_at_the_saddle": "N–H 1.50 Å, H–O 1.08 Å", "log10_prefactor": 12.7}], "acac*": [{"step": "acac* → CH3C(O)CHC(CH2)O* + H*", "rev-vdW-DF2": [-0.56, 0.14, 12.3, 12.4, 12.5], "r²SCAN+rVV10": [-0.64, 0.14, 12.3, 12.4, 12.5], "optB88-vdW": [-0.55, 0.17, 11.9, 12.1, 12.3], "RPBE": [-0.52, 0.17, 12.0, 12.2, 12.3], "bonds_at_the_saddle": "C–H 1.50 Å", "log10_prefactor": 13.7}, {"step": "acac* + NH3* → Hacac* + NH2*", "rev-vdW-DF2": [0.4, 1.2, -0.1, 2.0, 3.6], "r²SCAN+rVV10": [0.46, 1.29, -1.0, 1.3, 2.9], "optB88-vdW": [0.37, 1.1, 1.0, 3.0, 4.3], "RPBE": [0.45, 1.11, 0.8, 2.8, 4.2], "bonds_at_the_saddle": "N–H 1.88 Å, O–H 1.02 Å", "log10_prefactor": 12.6}], "CO*": [{"step": "CO* → C* + O*", "rev-vdW-DF2": [-0.78, 1.51, -3.3, -0.5, 1.4], "r²SCAN+rVV10": [-0.95, 1.5, -3.2, -0.5, 1.4], "optB88-vdW": [-0.69, 1.59, -4.1, -1.3, 0.8], "RPBE": [-0.52, 1.73, -5.6, -2.5, -0.3], "bonds_at_the_saddle": "C–O 1.76 Å", "log10_prefactor": 12.7}, {"step": "CO* → CO(g)", "values": "as above"}]}, "the_precursor_alone": {"about": "One dose and purge of the precursor on the clean face at 400 °C, in rev-vdW-DF2's simulation.", "gases_given_off_less_taken_up_per_nm2": {"H2(g)": 16, "CO(g)": 15, "Ru(acac)2(CO)2(g)": -2.6, "CO2(g)": 0.17}, "left_on_each_nm2": {"CHCC*": 4.9, "C2*": 0.35, "C*": 0.14}, "one_of_its_routes": "Ru(acac)2(CO)2(g) → Ru(s) + 2 CHCC* + 6 CO(g) + 6 H2(g)", "steps": [{"step": "Ru(acac)2(CO)2(g) → Ru(acac)2(CO)2*", "values": "as above"}, {"step": "Ru(acac)2(CO)2* → Ru(CH3C(O)CHC(CH2)O)(acac)(CO)2* + H*", "values": "as above"}, {"step": "Ru(CH3C(O)CHC(CH2)O)(acac)(CO)2* → Ru(acac)(CO)2* + CH3C(O)CHC(CH2)O*", "values": "as above"}, {"step": "Ru(acac)(CO)2* → Ru(acac)(CO)* + CO*", "values": "as above"}, {"step": "Ru(acac)(CO)* → Ru(acac)* + CO*", "values": "as above"}, {"step": "Ru(acac)* → Ru(CH3C(O)CHC(CH2)O)* + H*", "values": "as above"}, {"step": "Ru(CH3C(O)CHC(CH2)O)* → Ru* + CH3C(O)CHC(CH2)O*", "values": "as above"}, {"step": "CH3C(O)CHC(CH2)O* → CH2C(O)CHC(CH2)O* + H*", "times": "2", "values": "as above"}, {"step": "CH2C(O)CHC(CH2)O* → CH2C(O)CHC(CH)O* + H*", "times": "2", "values": "as above"}, {"step": "CH2C(O)CHC(CH)O* → CH2C(O)CHC(C)O* + H*", "times": "2", "values": "as above"}, {"step": "CH2C(O)CHC(C)O* → CH2C(CH)O* + CCO*", "times": "2", "values": "as above"}, {"step": "CH2C(CH)O* → CH2C(C)O* + H*", "times": "2", "values": "as above"}, {"step": "CH2C(C)O* → CCO* + CH2*", "times": "2", "values": "as above"}, {"step": "CCO* → CO* + C*", "times": "4", "values": "as above"}, {"step": "CO* → CO(g)", "times": "6", "values": "as above"}, {"step": "CH2* → CH* + H*", "times": "2", "values": "as above"}, {"step": "CH* + C* → CHC*", "times": "2", "values": "as above"}, {"step": "CHC* + C* → CHCC*", "times": "2", "values": "as above"}, {"step": "2 H* → H2*, with no saddle by assumption", "times": "6", "values": "as above"}, {"step": "H2* → H2(g)", "times": "6", "values": "as above"}, {"step": "Ru* → Ru(s)", "values": "as above"}]}, "by_thermodynamics": {"about": "Each reactant's most favourable overall reaction by itself or with the film, whatever its rate, among the calculated solids and this network's gases, by rev-vdW-DF2's free energy at 300 °C.", "Ru(acac)2(CO)2": {"reaction": "Ru(acac)2(CO)2(g) → Ru(s) + 11/2 C(s) + 3 CO2(g) + 7/2 CH4(g)", "electronic energy, and free energy at 200, 300 and 400 °C with each gas at 1 bar, in eV": {"rev-vdW-DF2": [-3.04, -6.67, -7.35, -8.02], "r²SCAN+rVV10": [-2.85, -6.47, -7.16, -7.82], "optB88-vdW": [-2.87, -6.49, -7.18, -7.85], "RPBE": [-3.36, -6.99, -7.67, -8.34]}, "agreement": "The functionals agree on the sign at 300 °C, where they differ by up to 0.51 eV, or 7% of its mean size."}, "NH3": {"reaction": "NH3(g) → 3/2 H2(g) + 1/2 N2(g)", "electronic energy, and free energy at 200, 300 and 400 °C with each gas at 1 bar, in eV": {"rev-vdW-DF2": [0.84, -0.01, -0.12, -0.24], "r²SCAN+rVV10": [0.99, 0.14, 0.03, -0.09], "optB88-vdW": [0.77, -0.08, -0.19, -0.31], "RPBE": [0.8, -0.05, -0.16, -0.28]}, "agreement": "The functionals disagree on the sign at 300 °C, where they differ by up to 0.22 eV, or 176% of its mean size."}}, "decomposition_in_the_gas": {"method": "Single points in Gaussian bases in our DFT code, on PBE0-D3(BJ) structures, for the single steps that a search with the learned potential OrbMol-v2 found likeliest. Saddles have transition-state theory's rates, and bonds that break without one a ceiling, from rejoining at every collision. The rates are for 10 Pa of the vapour in 100 Pa of N2, and are forward ones alone, so less is lost where the products rejoin. Surfaces, chains and routes of several steps aren't counted, and can be far faster. Against 5 measured rates of silanes' and aluminium alkyls' eliminations at high pressure, the rates were off by a mean factor of 18.1 in ωB97M-V, 19.8 in PBE0-D3(BJ) and 86.0 in r²SCAN-D4. As free-energy barriers, in ωB97M-V, 8 differences between them of over 0.2 eV (0.68 on average) were 29% off, and 100% had the right sign. So ωB97M-V missed our pass mark (tenfold, with differences under 50% off and 85% right in sign). No transition metal's rate was checked, nor the slowing at low pressure. These rates aren't in the simulation.", "Ru(acac)2(CO)2": {"fastest_at_400_°C": "Ru(acac)2(CO)2 → Ru(acac)2(CO) + CO", "log10 of a ceiling on the calculated channels' forward rate per second at 200, 300 and 400 °C": {"ωB97M-V": [0.8, 3.8, 5.8], "PBE0-D3(BJ)": [-1.2, 2.2, 4.5], "r²SCAN-D4": [-3.8, 0.0, 2.6], "ωB97M(2)": [-1.1, 2.2, 4.6], "CCSD(T)": [-0.4, 2.8, 5.1]}}, "NH3": {"fastest_at_400_°C": "NH3 → NH2 + H", "log10 of a ceiling on the calculated channels' forward rate per second at 200, 300 and 400 °C": {"ωB97M-V": [-38.2, -29.6, -23.6], "PBE0-D3(BJ)": [-36.8, -28.6, -22.7], "r²SCAN-D4": [-36.3, -28.1, -22.3], "ωB97M(2)": [-38.4, -29.8, -23.8], "CCSD(T)": [-37.9, -29.4, -23.5]}}}}, "simulated_growth": {"about": "Simulated every 25 °C. Growth is the metal's atoms a nm² in the last cycle, and counts from 0.15. It's unlimited, as in chemical vapour deposition, if it's over 30 or if a dose of the precursor by itself still deposits over a quarter as much after 200 to 1,900 s of it, on the shared steps, which lack any traps or routes that this cycle's add. That deposit may then still be changing, by tenfold or more. What one reactant deposits otherwise is named at about that share, and etching is a net loss of the metal. Such rates assume an endless supply of gas. Self-limited growth needn't be saturated, since the cycle may clear the residues that stop a reactant by itself. A window is where growth is self-limited, the metal's share of the deposit is within 9 at.% of the film's, the precursor doesn't go on depositing with its residues, and no foreign solid is named. One is named only if it's favoured at the end of every dose (in unlimited growth, of the precursor's), among the elements and the incomplete set of compounds, nearly all binary, that were calculated. The face also has to hold over one atom a nm² of each of its foreign elements, even if only in whole ligands, so a solid may be favoured within a window too. Of several, the one that gains most for each of its atoms is named, though another may be more stable. All four functionals put every checked deposition from a halide, a carbonyl or RuO4 too far uphill, by about half of its enthalpy's mean size, so a lack of growth, or etching, may be false even where they agree.", "doubt": "As the precursor lands, a ligand already lets go of much of its hold on the metal, so its binding includes that, and its first barriers aren't those of the whole molecule. Whether a search finds such a form is partly chance, and can make similar precursors' binding differ by over 2 eV. The precursor's carbon has no sink in the model's main runs, so any that stays shuts the face, and limits the growth by assumption. A lack of deposition by the precursor alone, or a window's upper end, is therefore no sign that it's stable. In the other limit, if its carbon can also become graphite with no barrier, which may be too easy, the precursor alone first goes on depositing at 150 °C in rev-vdW-DF2. Only bare C atoms and chains become graphite, so any other fragments can jam the face, and delay that by over 100 K. Whether rev-vdW-DF2 has a window rests on which adsorbates are assumed to crowd each other.", "rev-vdW-DF2": {"outcomes": {"50 to 300 °C": "no growth of Ru, with solid C favoured", "325 °C": "self-limited growth, with solid C favoured", "350 to 650 °C": "self-limited growth"}, "°C": [100, 150, 200, 250, 300, 350, 400], "Ru in a cycle": [0, 0, 0, 0, 0.045, 1.9, 1.9], "Ru from the precursor alone, with no sink for its carbon": [0, 0, 0.011, 0, 0, 0, 0], "Ru from the precursor alone, if its residues can form solids, and its carbon graphite, with no barrier": [0.0051, 1.1, 3.8, 66, 1000, 5700, 28000], "C left in broken ligands by its first dose": [14, 19, 19, 17, 16, 16, 16], "at_300_°C_where_the_cycles_give_no_growth": {"left_on_each_nm2": {"N*": 7.9, "CHCC*": 5.1, "C*": 0.15}, "most_limiting_step": "C* + N* → CN*, in the dose and purge of NH3. Its barrier on the bare face is 2.12 eV. Made ten times faster both ways, it raises the growth a few cycles later from 0.045 to 1.5, the most of 24 tried that pile up no residue. Over the last 20 of 200 more cycles the mean growth is 1.5 with that haste, and 0.045 without."}}, "r²SCAN+rVV10": {"outcomes": {"50 to 325 °C": "no growth of Ru, with solid C favoured", "350 to 375 °C": "self-limited growth, with solid C favoured", "400 to 650 °C": "self-limited growth"}, "°C": [100, 150, 200, 250, 300, 350, 400], "Ru in a cycle": [0, 0, 0, 0, 0.0076, 0.94, 1.9], "Ru from the precursor alone, with no sink for its carbon": [0, 0, 0, 0, 0, 0, 0], "Ru from the precursor alone, if its residues can form solids, and its carbon graphite, with no barrier": [0, 0.086, 2.6, 11, 190, 2000, 11000], "C left in broken ligands by its first dose": [13, 19, 19, 18, 15, 16, 16], "at_325_°C_where_the_cycles_give_no_growth": {"left_on_each_nm2": {"N*": 8.5, "CHCC*": 5.0, "C*": 0.24, "CN*": 0.074}, "most_limiting_step": "C* + N* → CN*, in the dose and purge of NH3. Its barrier on the bare face is 2.25 eV. Made ten times faster both ways, it raises the growth a few cycles later from 0.099 to 1.6, the most of 27 tried that pile up no residue. Over the last 20 of 200 more cycles the mean growth is 1.6 with that haste, and 0.099 without."}}, "optB88-vdW": {"outcomes": {"50 to 325 °C": "no growth of Ru, with solid C favoured", "350 to 375 °C": "self-limited growth, with solid C favoured", "400 to 650 °C": "self-limited growth"}, "°C": [100, 150, 200, 250, 300, 350, 400], "Ru in a cycle": [0, 0, 0, 0, 0, 0.37, 2.0], "Ru from the precursor alone, with no sink for its carbon": [0, 0, 0.011, 0, 0, 0, 0], "Ru from the precursor alone, if its residues can form solids, and its carbon graphite, with no barrier": [0.0068, 1.5, 2.7, 20, 570, 2400, 12000], "C left in broken ligands by its first dose": [13, 18, 19, 16, 16, 16, 16], "at_325_°C_where_the_cycles_give_no_growth": {"left_on_each_nm2": {"N*": 6.2, "CHCC*": 5.2, "C*": 0.079}, "most_limiting_step": "C* + N* → CN*, in the dose and purge of NH3. Its barrier on the bare face is 2.11 eV. Made ten times faster both ways, it raises the growth a few cycles later from 0.017 to 2.1, the most of 27 tried that pile up no residue. Over the last 20 of 200 more cycles the mean growth is 2.1 with that haste, and 0.017 without."}}, "RPBE": {"outcomes": {"50 °C": "no growth of Ru, with solid C favoured", "75 to 650 °C": "no growth of Ru"}, "°C": [100, 150, 200, 250, 300, 350, 400], "Ru in a cycle": [0, 0, 0, 0, 0, 0, 0], "Ru from the precursor alone, with no sink for its carbon": [0, 0, 0, 0, 0, 0, 0], "Ru from the precursor alone, if its residues can form solids, and its carbon graphite, with no barrier": [0, 0, 0, 0, 0, 0, 0], "C left in broken ligands by its first dose": [0.86, 0.71, 0.56, 0.35, 0.21, 0.14, 0.094], "at_400_°C_where_the_cycles_give_no_growth": {"left_on_each_nm2": {"N*": 4.0, "C*": 1.3}, "most_limiting_step": "The face is still slowly filling with C, of which the doses remove less than they bring."}}, "rev-vdW-DF2, if every adsorbate crowds every other": {"50 to 425 °C": "no growth of Ru, with solid C favoured", "450 to 500 °C": "self-limited growth, with solid C favoured", "525 to 650 °C": "self-limited growth"}}, "one_simulated_cycle": {"about": "Cycle 3 of rev-vdW-DF2's simulation at 375 °C, on each nm². Only the largest amounts are given.", "doses": [{"dose": "Ru(acac)2(CO)2", "gases_given_off_less_taken_up": {"CO(g)": 11, "H2(g)": 11, "Ru(acac)2(CO)2(g)": -1.9, "N2(g)": 0.36, "HCN(g)": 0.095}, "left_after_its_purge": {"CHCC*": 5.0, "N*": 4.8, "C2*": 0.23, "C*": 0.12}}, {"dose": "NH3", "gases_given_off_less_taken_up": {"H2(g)": 290, "NH3(g)": -200, "N2(g)": 92, "HCN(g)": 11}, "left_after_its_purge": {"N*": 5.6, "C*": 4.2}}]}, "simulated_window_up_to_400_°C": {"rev-vdW-DF2": "350 to 400 °C", "r²SCAN+rVV10": "400 °C", "optB88-vdW": "400 °C", "RPBE": "none", "agreement": "The functionals disagree on whether there is one.", "rev-vdW-DF2, if every adsorbate crowds every other": "none", "what the precursor's own deposition leaves of each window if its carbon can also become graphite with no barrier": {"rev-vdW-DF2": "none", "r²SCAN+rVV10": "none", "optB88-vdW": "none"}, "caveat": "Within rev-vdW-DF2's window, a long dose of the precursor by itself favours solid C. It might go on decomposing on that solid, which the model can't show, so a real window may end far lower.", "solids_within_a_cycle": "At 375 °C rev-vdW-DF2 favours solid C after Ru(acac)2(CO)2, by 0.71 eV an atom. The model keeps such atoms on top, for another dose to remove, so a real film may be less pure, or that solid.", "self-limited growth, without the window's other conditions": {"rev-vdW-DF2": "325 to 400 °C", "r²SCAN+rVV10": "350 to 400 °C", "optB88-vdW": "350 to 400 °C", "RPBE": "none"}}}